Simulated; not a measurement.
{"film": "amorphous In–Ga–Zn oxide (In:Ga:Zn = 5:1:6)", "defect": "an oxygen vacancy", "method": "Plane-wave PAW DFT in VASP 6.6.1, with the potentials In_d, Ga_d_GW, Zn, O and H, at 450 eV, in a periodic amorphous cell of about 72 metal atoms, made self-consistent at the one k-point (¼, ¼, ¼). Each run begins with a rough one in PBEsol, which in a charged cell gives a BRMIX warning, as it starts from neutral atoms. Every run is a single point at a structure that r²SCAN relaxed in our DFT code, in a cell that a learned potential had quenched. A defect's structure is a minimum from a search about one site. It needn't be the lowest there, nor its charge the stable one. The cell has one defect for about 100 O, and a uniform background cancels any charge. Its O are matched to the perfect film's by the least movement, which also names any vacant site, and a distance from the defect is from the nearest of that site and its H. r²SCAN and LAK are meta-GGAs, and HSE06 is a screened hybrid. A quadrupole coupling, as NMR sees it, is C_Q = eQV_zz/h, where V_zz is the largest principal value in size of the electric field gradient at the nucleus, with the atoms at rest and no spin. η is that tensor's asymmetry, from 0 to 1, and near 1 the sign of C_Q means little. Q is 2.85783 for ²H, −25.58 for ¹⁷O, 772 for ¹¹⁵In, 107 for ⁷¹Ga and 122 for ⁶⁷Zn, in mb (Pyykkö, Mol. Phys. 116, 1328, 2018), the last good to 8%. The cores are frozen, so their polarisation is left out. The atoms described are any H, any hydroxyl's O, the nearest metal to any H on metal and, where electrons are trapped, the nearby metal or pair of metals whose spheres gain most s electrons in r²SCAN. Beside an H, those must also match the metals that hold the electrons in our DFT code. If that leaves no O or no metal, the most changed one is added, which is that within 4 Å whose 1s level the defect moves most, up or down. In, Ga and Zn count as bonded to O within 2.65, 2.35 and 2.5 Å, and to H within 2.45, 2.2 and 2.25, and H to O within 1.3.", "film's_making": "The film is modelled by 7 cubic, periodic and stoichiometric cells of 162 atoms, with no surface and no hydrogen of their own. A learned potential cooled each from a melt, at 10 K/ps from 1,900 to 700 K, at no pressure. 1 more of this film's cells was dropped for beginning to crystallise. r²SCAN relaxed the cells to zero pressure, though a cube keeps a shear stress of about 1 GPa, and aged them: it put a vacancy (neutral, and +2) or a proton at each O, or a hydride beside each metal atom, relaxed, undid that and relaxed again, and kept any form that was over 0.04 eV lower with no O–O or metal–metal bond. A wider search can still find lower ones. A sputtered or ALD film isn't made so, and its structure may differ.", "known_errors": "Against PySCF's r²SCAN with all electrons in 11 small molecules, the gradients at In, Ga and Zn were on average 10 to 12% too small with the usual potentials, and 2 to 4% with semicore ones, which free the next s and p shells. With either they were about 4% too small at O, and 3% too large at H. In four cells of amorphous InGaZnO₄, semicore potentials raised In's by 10%, Ga's by 9% and Zn's by 4%. No value here is corrected for that. In five defects' cells with the usual potentials, a cutoff of 600 eV or four k-points moved an element's in r²SCAN by under 1% on average. No larger cell was tried, and no second code has repeated a film.", "lab_check": "Against seven measured couplings of Zn, Ga and O in crystalline oxides and hydroxides, r²SCAN's median miss was 20%, which misses our bar of 15%, LAK's 20% and HSE06's 18%. r²SCAN's were 20 to 26% too small at three Ga, 43% at the one Zn, and up to 17% too large at three O. With semicore potentials, which we tried afterwards, its median miss was 18%. We found none at In or H, or in a film.", "series": "Quadrupole couplings: oxygen vacancies in amorphous In–Ga–Zn oxide (In:Ga:Zn = 5:1:6)", "cell": {"name": "cell 4, site 115", "atoms_with_no_defect": "In30 Ga6 Zn36 O90", "side_Å": 12.75, "film's_density_g/cm³": 6.14}, "charge": "+2", "metals_about_the_vacant_site_in_the_perfect_film": "InGaZn2", "atoms_within_4_Å_of_the_defect_or_described_below,_by_their_numbers_in_this_cell,_xyz_in_Å": "the vacant site: 0.00 0.00 0.00; Zn 65: -1.36 1.44 0.45; Ga 32: 1.92 0.63 0.37; O 79: 0.57 1.92 0.77; In 0: -0.60 -0.49 -2.15; O 123: 2.13 -1.17 0.50; O 141: -2.23 -0.07 1.35; O 72: -0.59 -2.40 -1.19; Zn 55: 0.90 -2.63 0.04; Zn 67: -1.01 -1.06 2.58; O 91: -0.51 -2.59 1.54; O 98: 2.57 1.33 -1.15; O 151: -2.58 -0.38 -1.79; O 157: 0.51 -0.05 3.24; O 111: -0.27 1.45 -2.96; O 148: -2.04 2.47 -1.09; Zn 66: -3.47 -0.86 -0.11; O 101: 2.85 1.00 1.94; O 135: 0.91 -1.25 -3.32; In 12: 1.12 1.88 2.98; Zn 53: 1.70 1.80 -2.89; O 84: -2.01 2.70 1.90", "nuclei": [{"nucleus": "¹⁷O of atom 79", "is": "the most changed O within 4 Å", "neighbours_(and_how_many_O_each_metal_has)": "Ga at 1.91 Å (4 O), Zn at 2.01 Å (4 O), In at 2.26 Å (5 O), In at 2.28 Å (5 O)", "from_the_defect_Å": 2.14, "in_the_perfect_film": "In at 2.08 Å (5 O), Ga at 2.09 Å (5 O), In at 2.12 Å (5 O), Zn at 2.14 Å (5 O)", "moved_from_there_Å": 0.44, "in_the_perfect_film_in_r²SCAN": {"C_Q_MHz": -2.61, "η": 0.46}, "C_Q_MHz": {"r²SCAN": -2.03, "LAK": -2.07, "HSE06": -2.02}, "η": {"r²SCAN": 0.26, "LAK": 0.21, "HSE06": 0.23}}, {"nucleus": "¹¹⁵In of atom 0", "is": "the most changed metal within 4 Å", "neighbours": "O at 2.02, 2.05, 2.13 and 2.13 Å; nearest metal Zn at 3.04 Å", "from_the_defect_Å": 2.29, "in_the_perfect_film": "O at 2.04, 2.09, 2.09, 2.18 and 2.20 Å; nearest metal Zn at 3.16 Å", "moved_from_there_Å": 0.21, "in_the_perfect_film_in_r²SCAN": {"C_Q_MHz": -141, "η": 0.82}, "C_Q_MHz": {"r²SCAN": 589, "LAK": 583, "HSE06": 626}, "η": {"r²SCAN": 0.32, "LAK": 0.33, "HSE06": 0.32}}], "other_atoms_within_4_Å": {"columns": "the atom (and its neighbours), its distance from the defect in Å, C_Q in MHz in the perfect film in r²SCAN, the same here in r²SCAN, LAK and HSE06, and η here in r²SCAN", "rows": ["Zn 65 (4 O, was 5 O) 2.03 -12.4 17.9 18.3 18.3 0.82", "Ga 32 (4 O, was 5 O) 2.05 10.3 27.0 27.1 28.0 0.48", "O 123 (In2GaZn) 2.49 0.87 -2.93 -2.83 -3.01 0.81", "O 141 (Zn4) 2.61 -1.99 -2.06 -1.99 -2.12 0.86", "O 72 (In2Zn2) 2.74 2.42 3.54 3.29 3.71 0.15", "Zn 55 (4 O) 2.78 25.8 22.3 22.8 22.5 0.62", "Zn 67 (4 O) 2.96 28.8 20.6 21.1 21.2 0.62", "O 91 (InZn3) 3.06 1.90 1.58 1.48 1.68 0.36", "O 98 (InGaZn) 3.11 5.26 5.25 4.94 5.44 0.14", "O 151 (In2Zn) 3.16 4.40 5.16 4.86 5.40 0.34", "O 157 (In2Zn) 3.28 4.95 4.21 3.90 4.44 0.54", "O 111 (InZn3) 3.30 3.95 4.31 4.08 4.49 0.63", "O 148 (InZn3) 3.38 2.90 2.73 2.66 2.81 0.85", "Zn 66 (4 O) 3.58 10.3 -8.3 -8.4 -8.4 0.89", "O 101 (In3Ga) 3.59 -2.19 -2.12 -2.04 -2.17 0.73", "O 135 (In2Zn) 3.66 5.18 5.21 4.91 5.42 0.68", "In 12 (5 O) 3.69 229 366 361 386 0.43", "Zn 53 (4 O) 3.81 21.2 -21.5 -21.8 -22.5 0.95", "O 84 (GaZn3) 3.87 4.07 4.05 3.83 4.18 0.53"]}, "run_times": ["r²SCAN ground state, with core levels and field gradients, in VASP, 2 runs (161 to 162 atoms): 537 to 558 s each on 16 vCPUs (AMD EPYC, Intel Xeon).", "LAK ground state, with core levels and field gradients, in VASP (161 atoms): 675 s on 16 vCPUs (AMD EPYC).", "HSE06 ground state, with core levels and field gradients, in VASP (161 atoms): 3,122 s on 16 vCPUs (AMD EPYC)."]}